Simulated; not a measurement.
{"formula": "LaBiCu2O2S2", "space_group": "P4mm", "property": "dielectric response", "method": {"name": "r²SCAN perturbation theory, at 0 K", "program": "dft", "known_error": "In our tests of r²SCAN on salts of Pb or Bi, without spin–orbit coupling, the static permittivity was typically 17% from the measured one and up to 68% (12 crystals), and no electronic permittivity under 10 was compared with a measurement."}, "notes": ["r²SCAN can greatly overstate the polar distortion of a salt of Pb or Bi, and the frequencies and the static permittivity may then be well off.", "Our six compounds of Cu had electronic permittivities 15 to 38% too high.", "The indices and the reflectance, at normal incidence, hold well below the gap and above the vibrations, and the polarisability is by Clausius and Mossotti's relation. A single permittivity is a mean over directions, and the single index and the reflectance follow from the mean electronic permittivity. The principal indices are listed lowest first, and the birefringence is their spread.", "Tensors have x along a and y in the plane of a and b, and a Born tensor is that of the atom at its site's listed position, with a row for each direction of the field. An element's sites are numbered in the structure's order.", "The listed frequencies are harmonic, at Γ and transverse, with each degenerate set given once. Stability away from Γ wasn't calculated.", "The static permittivity is for a cell that keeps its shape, so it leaves out any part from a piezoelectric strain.", "The remaining notes are on the crystal's structure and ground state.", "r²SCAN binds monovalent Cu in oxides too weakly against divalent Cu and the metal, by about 0.1 eV for each Cu atom in our test against measurement. So it makes Cu₂O unstable against CuO and Cu, though the real one is stable.", "The ground state's two gaps alone don't show whether spin–orbit coupling has inverted the bands.", "r²SCAN puts Cu's and Ag's filled d levels too high, so such a compound's gap is typically 0.6 to 1.1 eV too narrow, and can close.", "With spin–orbit coupling a gap in r²SCAN is usually too narrow, unless the bands are inverted, so it needn't be nearer the real one than the gap without."], "caution": "Some of these results are doubtful; see the notes after them.", "values": {"static_permittivity": 37.0, "electronic_permittivity": 8.62, "ionic_permittivity": 28.4, "refractive_index": 2.94, "principal_refractive_indices": [2.797, 3.003, 3.003], "birefringence": 0.206, "reflectance_below_the_gap": 0.242, "electronic_polarisability_Å3_per_formula_unit": 22.6, "static_permittivity_tensor": [[44.5, 0, 0], [0, 44.5, 0], [0, 0, 22.1]], "electronic_permittivity_tensor": [[9.02, 0, 0], [0, 9.02, 0], [0, 0, 7.83]], "born_charges_e": [{"site": "La", "mean": 4.77, "tensor": [[4.4, 0, 0], [0, 4.4, 0], [0, 0, 5.5]]}, {"site": "Bi", "mean": 5.35, "tensor": [[5.72, 0, 0], [0, 5.72, 0], [0, 0, 4.62]]}, {"site": "Cu", "mean": 0.82, "tensor": [[1.11, 0, 0], [0, 0.92, 0], [0, 0, 0.42]]}, {"site": "O", "mean": -3.38, "tensor": [[-2.73, 0, 0], [0, -3.99, 0], [0, 0, -3.42]]}, {"site": "S1", "mean": -2.43, "tensor": [[-2.61, 0, 0], [0, -2.61, 0], [0, 0, -2.07]]}, {"site": "S2", "mean": -2.56, "tensor": [[-2.81, 0, 0], [0, -2.81, 0], [0, 0, -2.04]]}], "infrared_active_frequencies_cm-1": [48, 61, 88, 93, 155, 165, 179, 237, 281, 287, 444, 457], "permittivity_that_each_adds": [2.16, 8.35, 2.35, 1.27, 6.26, 2.32, 0.35, 0.74, 0.0, 3.75, 0.01, 0.81], "other_optical_frequencies_cm-1": [89, 345], "highest_polar_longitudinal_frequency_cm-1": 532}, "structure": {"cell": {"a": 3.924, "c": 8.579}, "sites": [["La", "1a", 0, 0, 0], ["Bi", "1b", 0.5, 0.5, 0.2965], ["Cu", "2c", 0.5, 0, 0.6567], ["O", "2c", 0.5, 0, 0.1614], ["S", "1a", 0, 0, 0.5071], ["S", "1b", 0.5, 0.5, 0.8286]], "relaxed_in": "r²SCAN", "starting_structure": "a calculated one from the Open Quantum Materials Database"}, "ground_state": {"method": "r²SCAN", "program": "dft", "energy_above_hull_meV_per_atom": 2, "magnetic_order": "none"}, "notes_on_the_results": {"notes": ["The k-mesh may be coarse for the vibrations. It wasn't refined further, since a small error in their forces would change the static permittivity by under 4%.", "The least direct gap is only 0.80 eV in r²SCAN, whose gaps are usually too narrow, and spin–orbit coupling is left out, so the electronic permittivity and the figures that follow from it may be far off.", "Of the 28.4 that the ions add to the mean permittivity, 8.35 comes from the vibration at 61 cm⁻¹ (kinetic energy 68% Cu and 22% S), 6.26 from that at 155 cm⁻¹ (73% S and 18% La) and 3.75 from that at 287 cm⁻¹ (87% O). The lowest vibration that adds 0.1 or more is at 48 cm⁻¹ (66% Cu and 29% Bi), and adds 2.16. The polar vibrations' mean frequency, weighted by what each adds and taken over inverse squares, is 84 cm⁻¹.", "The lowest optical vibration's kinetic energy is 66% Cu and 29% Bi, and the highest one's 91% O.", "Spin–orbit coupling may invert the bands, and these values, which leave it out, could then be far off."]}, "run_times": {"this_property": ["r²SCAN DFPT Γ-point phonons, permittivity and Born charges with their ground state (8 atoms, 294 k-points, further k-points of its own for the field's response): 53 s on 16 vCPUs (AMD EPYC)."]}}